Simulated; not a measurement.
{"formula": "TiBr4", "space_group": "Pa-3", "property": "relaxed structure and ground state", "method": {"name": "BLYP", "program": "dft", "in_general": "The crystal is relaxed with density functional theory in a plane-wave PAW code, using BLYP, a GGA functional, with spin. DFT starts from a learned potential's guess (PET-MAD or PET-OMat) where that lies near the starting structure, and from the starting structure too where the guess goes far. A few collinear magnetic orders are tried wherever a moment survives, and the relaxation keeps the starting symmetry unless such an order lowers it. All this is at 0 K, for perfectly ordered crystals, without zero-point energy, spin–orbit coupling, a Hubbard U or long-range dispersion forces."}, "caution": "Some of these results are doubtful; see the notes after them.", "values": {"volume_Å3_per_atom": 219.51, "density_g_per_cm3": 0.56, "formation_energy_eV_per_atom": -1.387, "band_gap_eV": 2.88, "least_direct_gap_eV": 2.88, "magnetic_order": "none"}, "structure": {"cell": {"a": 20.63}, "sites": [["Ti", "8c", 0.1446, 0.1446, 0.1446], ["Br", "8c", 0.2106, 0.2106, 0.2106], ["Br", "24d", 0.0722, 0.2103, 0.0855]], "relaxed_in": "BLYP", "starting_structure": "a measured one from the Crystallography Open Database", "before_relaxation": {"space_group": "Pa-3", "cell": {"a": 11.258}, "sites": [["Ti", "8c", 0.1311, 0.1311, 0.1311], ["Br", "8c", 0.248, 0.248, 0.248], ["Br", "24d", 0.0094, 0.2482, 0.0165]]}}, "measured": ["The calculation began from the structure of COD 1535632 (Zhurnal Neorganicheskoi Khimii 35, 882, 1990)."], "notes_on_the_results": {"notes": ["Relaxed TiBr₄: space group Pa-3, 40 atoms in the primitive cell, 219.51 Å³ per atom, 0.56 g/cm³", "Neighbours: Ti has 4 Br at 2.36 Å [TiBr₄ tetrahedron]. Br1 has 1 Ti at 2.36 Å. Br2 has 1 Ti at 2.36 Å.", "The strongest bonds, judged by their lengths, form separate TiBr₄ groups.", "DFT ends in this structure from a learned potential's guess, which lay near the starting structure.", "Formation energy: −1.387 eV per atom, from hcp Ti (space group P6_3/mmc) and solid Br₂ (space group Cmce).", "Magnetism: no moments survive from a start with parallel spins.", "Band gap (BLYP): 2.88 eV, direct, at Γ."], "on_the_method": {"caveats": ["Its layers, chains or molecules are all but unbound in this functional, so its volume probably depends on where the relaxation stopped."]}}, "run_times": {"this_calculation": ["The learned potential PET-MAD, first guess at the structure, which DFT may not use (40 atoms): 17 s on 4 vCPUs (AMD EPYC).", "BLYP single point (40 atoms, 2×2×2 k-mesh, spin-polarised): 22 s on 4 vCPUs (AMD EPYC).", "BLYP relaxation, 3 runs (40 atoms): from 33 s (4 k-points, 2 steps) to 5.0 min (2×2×2 k-mesh, 25 steps) on 16 vCPUs (Intel Xeon), summing to 6.4 min.", "BLYP single point with band energies, 2 runs (40 atoms, 4 k-points): 19 s (bands at 3 k-points) and 52 s (bands at 4 k-points) on 16 vCPUs.", "Together these used 2.1 vCPU-hours."]}}